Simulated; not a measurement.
{"formula": "Na2BiSbS4", "space_group": "P2/m", "property": "effective masses", "method": {"name": "r²SCAN without spin–orbit coupling or phonons, as the bare bands' conductivity masses, averaged over each edge's carriers at 300 K", "program": "The DFT code and BoltzTraP2 26.3.1", "known_error": "Without spin–orbit coupling, masses in compounds of Tl, Pb, Bi, Po or At can be far off, and in our tests on two lead chalcogenides were about four times the measured ones or more."}, "notes": ["A carrier's mass is the harmonic mean over directions.", "The distance to the next band is the least at one k-point, among the states within 0.1 eV of the edge.", "Spin–orbit coupling on its heavy atoms can change the masses markedly.", "Coordinates of k are in the reciprocal axes of the conventional cell.", "The remaining notes are on the crystal's structure and ground state.", "Without spin–orbit coupling, the gap in r²SCAN of a compound of Pb, Bi or Po can be far wider than the real one, as it is in PbTe and Bi₂Te₃.", "With spin–orbit coupling a gap in r²SCAN is usually too narrow, so it needn't be nearer the real one than the gap without."], "values": {"electron_mass_mₑ": 0.29, "electron_masses_by_direction_mₑ": {"along b": 0.2, "along a": 0.2, "normal to the ab plane": 2.8}, "electron_density_of_states_mass_mₑ": 0.44, "effective_density_of_conduction_states_at_300_K_per_cm3": 7.4e+18, "conduction_bottom_at": "zone-boundary point k = (0, 0, 0.5)", "distance_to_the_next_conduction_band_eV": 0.97, "hole_mass_mₑ": 1.3, "hole_masses_by_direction_mₑ": {"along b": 1.0, "at 9° from a": 1.1, "at 9° from the normal to the ab plane": 2.6}, "hole_density_of_states_mass_mₑ": 5.0, "effective_density_of_valence_states_at_300_K_per_cm3": 2.8e+20, "valence_top_at": "zone-boundary point k = (0, 0.5, 0)", "distance_to_the_next_valence_band_eV": 0.38}, "structure": {"cell": {"a": 6.934, "b": 4.004, "c": 7.12, "beta": 108.96}, "sites": [["Na", "1a", 0, 0, 0], ["Na", "1e", 0.5, 0.5, 0], ["Bi", "1f", 0, 0.5, 0.5], ["Sb", "1g", 0.5, 0, 0.5], ["S", "2m", 0.2512, 0, 0.7377], ["S", "2n", 0.2602, 0.5, 0.2653]], "relaxed_in": "r²SCAN", "starting_structure": "a calculated one from the Alexandria database"}, "ground_state": {"method": "r²SCAN", "program": "dft", "energy_above_hull_meV_per_atom": 34, "magnetic_order": "none"}, "run_times": {"this_property": ["r²SCAN single point with band energies (8 atoms, 54 k-points, bands at 78 k-points): 16 s on 4 vCPUs (Intel Xeon).", "r²SCAN single point with band energies, 4 runs (8 atoms, 54 k-points): from 4 s (bands at 257 k-points) to 13 s (bands at 320 k-points) on 16 vCPUs, summing to 34 s.", "BoltzTraP2, band interpolation and Boltzmann transport (8 atoms, 3 bands, 593 irreducible k-points): 5 s on 4 vCPUs (Intel Xeon).", "Together these used 10 vCPU-minutes."]}}